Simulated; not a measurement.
{"formula": "In2TiO5", "space_group": "Pnma", "property": "point defect", "of": {"defect": "F on O's site", "site": ["O", "4c", 0.3714, 0.25, 0.1487]}, "method": {"name": "r²SCAN supercell at one k-point, searched from several starting structures in PBEsol, corrected for its size, and set against HSE06's band edges", "program": "VASP 6.6.1, with our DFT code for the band edges and the permittivity, and pydefect 0.10.1 for the correction", "known_error": "Twenty donors' levels were 0.15 eV from measured ones on average, but the seven deeper than 0.1 eV were 0.4 off and the worst 1.4; formation energies were 0.5 eV off for Schottky and Frenkel pairs, nearly all in halides, and a like calculation of neutral oxygen vacancies was 0.8 eV off."}, "notes": ["Charges from +1 to −1 were calculated, in a supercell of 128 atoms whose images lie 10.1 Å apart. There, at one mean-value k-point, away from Γ, VASP relaxed ten defect structures with PBEsol, and then, with r²SCAN, the best at each charge that the defect held. A relaxation stops, often at its first step in the second functional, once it is predicted to gain under 4 meV more in the first or 8 meV in the second, and that gain is counted. One that runs out of steps may have up to 50 meV left. The size correction (after Kumagai and Oba) uses a static permittivity of 18 to 28 by axis. Of three sites it is on the one that is lowest at a charge of +1, by 0.01 and 0.26 eV in PBEsol. Its other charges were started only there, and on another site its levels may differ. Of the five sites that O has, only three were calculated.", "Only the nearest neighbours are listed, so longer bonds may be left out. In such a compound of Ti, HSE06's gap may be too wide as well as too narrow, and the levels' depths err with it. The edges' error also passes into the formation energies of charged states, and of those with a shallow or localised carrier.", "The remaining notes are on the crystal's structure and ground state.", "The gap in r²SCAN is typically 20 to 30% too narrow, by our tests."], "caution": "Some of these results are doubtful; see the notes after them.", "values": {"host_band_gap_eV": 3.69, "stable_charges": [1, 0], "transition_levels": [{"charges": "+1/0", "above_valence_band_eV": 3.68, "below_conduction_band_eV": 0.01, "kind": "shallow donor"}], "formation_energy_with_fermi_level_at_valence_band_top_eV": {"+1": -3.15, "0": 0.53}, "formation_energy_with_fermi_level_in_mid_gap_eV": -1.3, "growth_for_these_energies": {"favours_the_defect": "most", "chemical_potentials_from_elements_at_0_K_eV": {"F": -3.82, "O": -3.07}, "in_equilibrium_with": ["solid TiO₂ from the Materials Project", "solid InO from Alexandria", "solid InOF from the Materials Project"]}}, "structure": {"cell": {"a": 7.277, "b": 3.5, "c": 14.955}, "sites": [["In", "4c", 0.0999, 0.25, 0.0835], ["In", "4c", 0.1725, 0.25, 0.7395], ["Ti", "4c", 0.1088, 0.25, 0.4222], ["O", "4c", 0.2411, 0.25, 0.3195], ["O", "4c", 0.3464, 0.25, 0.4957], ["O", "4c", 0.3714, 0.25, 0.1487], ["O", "4c", 0.4264, 0.25, 0.9545], ["O", "4c", 0.4391, 0.25, 0.6756]], "relaxed_in": "r²SCAN", "starting_structure": "a calculated one from the Materials Project"}, "ground_state": {"method": "r²SCAN", "program": "our DFT code", "energy_above_hull_meV_per_atom": 0, "magnetic_order": "none"}, "notes_on_the_results": {"notes": ["Aligned by the mean electrostatic potential, HSE06's valence-band top lies 0.70 eV below r²SCAN's, and its conduction-band bottom 0.25 eV above r²SCAN's, whose gap is 2.74 eV with the supercell's settings. Unless it is said below, a deep level stays put while those edges move, so its depth changes by that edge's shift.", "The level (+1/0) is shallow: no deeper state of its electron was found by a search that began in PBEsol, and a hydrogen-like model with a calculated band mass of 0.32 free-electron masses binds it by under 0.01 eV.", "At a charge of +1, it has 1 Ti at 2.26 Å, 3 In at 2.30 to 2.36 Å and 4 O at 2.66 to 2.71 Å, where O had 1 Ti at 2.03 Å, 3 In at 2.20 to 2.24 Å and 4 O at 2.72 to 2.76 Å.", "At a charge of −1 the extra electrons spread widely from each of the search's usual starting structures that settled in PBEsol, whose conduction band lies too low. So four distorted starting structures were relaxed again at a k-point where that band lies 0.79 eV higher. None gave a settled structure with those electrons localised in the gap. A DX centre isn't ruled out.", "F₂ and O₂ are taken as no richer than at 1000 K and 1 bar, and all else is at 0 K. With the Fermi level less than 3.15 eV above the valence-band top its energy is below zero, so it would form until it had pushed the Fermi level back."]}, "run_times": {"this_property": ["Our DFT code, r²SCAN single point (32 atoms, 30 k-points): 18 s on 4 vCPUs (AMD EPYC).", "Our DFT code, HSE06 single point with band energies (32 atoms, 30 k-points, bands at 3 k-points): 3.9 min on 16 vCPUs (AMD EPYC).", "Our DFT code, r²SCAN single point with band energies (32 atoms, 64 k-points, bands at 4 k-points): 13 s on 16 vCPUs (AMD EPYC).", "Our DFT code, r²SCAN DFPT Γ-point phonons, permittivity and Born charges with their ground state (32 atoms, 42 k-points, further k-points of its own for the field's response): 1.8 min on 16 vCPUs (AMD EPYC).", "pydefect, finite-size charge corrections, 11 runs: 2 to 3 s each on 4 vCPUs (Intel Xeon), summing to 25 s.", "Its runs, timed or not, include those on the perfect crystal, and any on an element, but not those behind its hull of competing phases."]}}